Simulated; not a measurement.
{"property": "how strain changes a hop's barrier", "host": "orthorhombic NiSi", "formula": "NiSi", "defect": "Pd on a site of Ni paired with a vacancy of Ni", "symbol": "Pd_Ni–v_Ni", "method": "Plane-wave PAW DFT, in a supercell of 96 sites with 4×4×4 k-points, Methfessel–Paxton smearing of 0.2 eV and the defect's own symmetry, at 0 K and without vibrations, dispersion or spin–orbit coupling. The starts are the lowest form and the highest saddle of the lowest path for long-range travel that a search with elastic bands had found in r²SCAN, without strain and with an older build. That path keeps the vacancy within 4.3 Å of the guest. PBEsol relaxed the atoms to 0.005 eV/Å without strain, and to 0.01 at each strain of the series. The saddle, to twice those forces, came from a minimum-mode search on 2×2×2 k-points that tested its curvature and order once but not its ends, and was mostly followed by relaxations across that mode and our own Newton steps along it. r²SCAN and RPBE each moved the atoms again, without strain. Each method has its own lattice and elastic constants, and its cutoff's middle is 390 eV in PBEsol, 570 eV in r²SCAN and 390 eV in RPBE. Each relaxed cell was searched for lower electronic states of that symmetry. A strained one starts from the unstrained structure and magnetic order, so another form may come lower under strain. Dipoles come from the stress less the perfect supercell's, averaged over the defect's own symmetry.", "known_error": "This kind missed its check against measurements. The main methods missed five measured migration volumes, all small and four of them in metals, by 93% of their mean size on average, and one in its sign. PBEsol came within 15% on average of ten activation volumes of diffusion in Cu, Ag, Au and Al, but those are mostly the vacancy's formation. Five interstitials' anisotropies at rest in bcc metals came within 4% on average, though four were measured only as one range. No compound or saddle's anisotropy was checked. The k-mesh suits the barrier and the migration volume, in which its error mostly cancels, but is coarse for each state's own relaxation volume and dipole. ", "definitions": "Strain and stress are positive in tension. The conventional cell's a lies along x and its b in the plane of x and y, and tensors are listed as xx, yy, zz, yz, xz and xy. The elastic dipole is minus the formation energy's slope in the strain, with the atoms' chemical potentials fixed. The relaxation volume is that energy's slope in the pressure, where 1 Å³ is 6.24 meV/GPa. It's the crystal's change of volume at a fixed number of sites. An atom's listed neighbours are only its nearest, and may leave out bonds that are over about a tenth longer. So these volumes and the series leave out the new site that a vacancy's atom may take elsewhere, which its formation volume and enthalpy would include. The barrier is the saddle's energy over the lowest form's, which needn't lie beside it, and leaves out the defect's formation. The migration dipole is the saddle's less the mean over the lowest form's orientations, and a positive migration volume means that pressure raises the barrier. Under biaxial strain the crystal is a film on the named plane with a free face, and under uniaxial stress a bar along the named direction with free sides, both by linear elasticity.", "notes": ["In this host the slopes under biaxial strain or uniaxial stress depend on the k-mesh, and are rough. In four repeats on a finer k-mesh in this host, a slope under biaxial strain or uniaxial stress moved by 12 to 43% of its record's largest.", "Another form lay within 0.15 eV of the lowest, and could fall below it under strain.", "Another path's top lay within 0.15 eV of this saddle, and could come lower under strain."], "host_crystal": {"space_group": "Pnma", "a_b_c_Å": {"PBEsol": [5.099, 3.359, 5.511], "r²SCAN": [5.111, 3.345, 5.568], "RPBE": [5.213, 3.378, 5.667]}, "volume_per_atom_Å3": {"PBEsol": 11.8, "r²SCAN": 11.9, "RPBE": 12.48}, "bulk_modulus_GPa": {"PBEsol": 182, "r²SCAN": 179, "RPBE": 156}, "elastic_constants_in_PBEsol_GPa": {"C11": 294, "C12": 178, "C13": 100, "C22": 244, "C23": 165, "C33": 246, "C44": 119, "C55": 142, "C66": 141}}, "lowest_form": {"structure_in_PBEsol": {"point_group_within_0.04_Å": "1", "in_words": "One Pd has 6 Si at 2.35 to 2.49 Å and 1 Ni at 2.64 Å, and lies on a site of Ni, which in the perfect crystal has 6 neighbours at a mean 2.33 Å. A site of Ni, which in the perfect crystal has 6 neighbours at a mean 2.33 Å, is empty, with 1 Si at 1.94 Å and 5 Si at 2.19 to 2.32 Å from its middle. The host's other largest moves are Si by 0.33 Å.", "nearest_atoms_Å": ["Pd 1.29 -0.81 -1.36", "Si 0.13 0.85 0.07", "Si -0.36 -0.77 2.56", "Si -0.37 2.39 2.57", "Si -2.16 0.81 3.45", "Si -2.86 2.45 0.86", "Si -2.87 -0.84 0.86", "Si -0.42 -0.88 -2.97", "Si 0.35 -2.60 -0.08", "Si 2.97 0.85 -1.97", "Si 2.24 -0.88 0.91", "Si 2.94 -2.58 -1.97", "Ni -1.25 -0.92 -0.70"]}, "Bader_charges_and_volumes_in_PBEsol": "Pd -0.90 e and 16.4 Å³; the perfect host's Ni -0.57 e and 12.2 Å³; the perfect host's Si +0.57 e and 11.4 Å³", "elastic_dipole_eV": {"PBEsol": [1.5, -0.4, 1.5, -0.4, -0.2, 0.1], "r²SCAN": [2.0, 0.2, 2.3, -0.4, -0.3, 0.1], "RPBE": [1.1, -0.7, 1.5, -0.3, -0.3, 0.1]}, "relaxation_volume_Å3": {"PBEsol": 1.0, "r²SCAN": 1.5, "RPBE": 0.9}}, "saddle": {"structure_in_PBEsol": {"point_group_within_0.04_Å": "1", "in_words": "One Pd has 6 Si at 2.35 to 2.51 Å, and lies on a site of Ni, which in the perfect crystal has 6 neighbours at a mean 2.33 Å. One Si has 5 Ni at 2.15 to 2.29 Å, and lies 0.79 Å from a site of Si, which in the perfect crystal has 6 neighbours at a mean 2.33 Å. One Ni lies between the sites, with 4 Si at 2.15 to 2.30 Å. A site of Ni, which in the perfect crystal has 6 neighbours at a mean 2.33 Å, is empty, with 5 Si at 2.22 to 2.42 Å and 1 Si at 2.76 Å from its middle. A site of Ni, which in the perfect crystal has 6 neighbours at a mean 2.33 Å, is empty, with 4 Si at 2.04 to 2.22 Å, 1 Si at 2.49 Å and 1 Si at 3.13 Å from its middle. The host's other largest moves are Si by 0.32 Å.", "nearest_atoms_Å": ["Pd 1.13 2.67 0.37", "Si -0.41 -0.57 -1.93", "Ni -0.48 -0.90 0.19", "Si -2.17 0.82 -0.21", "Si -2.94 -0.59 2.46", "Si 0.00 0.85 1.56", "Ni -1.53 1.21 -2.52", "Si -2.35 -2.19 -0.19", "Ni -1.53 -2.41 -2.45", "Si 0.22 -2.37 1.70", "Si 1.97 -0.60 2.46", "Ni 1.07 1.15 -1.80", "Ni 1.03 -2.34 -1.71", "Si -0.62 2.79 -1.20", "Si 2.71 -2.26 -0.17", "Si 2.77 1.00 -0.22", "Si 0.15 4.45 1.64", "Si 2.05 2.75 2.65", "Si 2.79 4.45 -0.23"]}, "Bader_charges_and_volumes_in_PBEsol": "Pd -0.96 e and 16.7 Å³; Si +0.78 e and 10.1 Å³; Ni -0.71 e and 14.4 Å³", "elastic_dipole_eV": {"PBEsol": [3.9, 7.2, 7.9, -1.2, -0.3, -0.6], "r²SCAN": [4.4, 6.7, 8.9, -1.6, -1.6, -0.5], "RPBE": [3.2, 5.6, 8.2, -1.1, -0.9, -0.6]}, "relaxation_volume_Å3": {"PBEsol": 5.6, "r²SCAN": 6.2, "RPBE": 6.1}}, "hop": {"largest_moves_between_its_ends": "Ni by (2.6, 0.0, -0.7) Å", "barrier_eV": {"PBEsol": 2.55, "r²SCAN": 2.59, "RPBE": 2.33}, "migration_dipole_eV": {"PBEsol": [2.4, 7.7, 6.4, -1.2, -0.3, -0.6], "r²SCAN": [2.4, 6.4, 6.6, -1.6, -1.6, -0.5], "RPBE": [2.1, 6.2, 6.6, -1.1, -0.9, -0.6]}, "migration_volume_Å3": {"PBEsol": 4.6, "r²SCAN": 4.6, "RPBE": 5.2}, "slopes_of_the_barrier": {"meV_per_%_of_biaxial_strain": {"(0 0 1)": {"PBEsol": -31, "r²SCAN": -24, "RPBE": -17}}, "meV_per_%_of_strain_under_uniaxial_stress": {"[1 0 0]": {"PBEsol": 30, "r²SCAN": 20, "RPBE": 23}}}, "classical_rates_with_an_assumed_prefactor_of_1e13_per_s": {"at_400_°C": {"log10_of_hops_per_s": {"PBEsol": -6.1, "r²SCAN": -6.4, "RPBE": -4.4}, "factor_at_1_GPa_of_pressure": {"PBEsol": 0.61, "r²SCAN": 0.61, "RPBE": 0.57}, "range_of_the_methods_in_decades": 1.9}}}, "agreement_of_the_methods": "Each of the defect's volumes and slopes has 3 methods. Of the 5 that aren't close to zero, they agree on every sign, and their range is a median 34% of the largest size.", "series_in_PBEsol": {"hydrostatic_pressure": {"volume_change_%": [-1.5, 0.0, 1.5], "pressure_GPa": [2.82, 0.0, -2.63], "lowest_form": {"mean_distance_from_Pd_to_its_6_nearest_Si_Å": [2.427, 2.437, 2.446], "mean_distance_from_an_empty_site_of_Ni_to_its_neighbours_Å": [2.184, 2.202, 2.22]}, "saddle": {"mean_distance_from_Pd_to_its_6_nearest_Si_Å": [2.416, 2.427, 2.438], "mean_distance_from_an_empty_site_of_Ni_to_its_neighbours_less_any_that_has_left_its_site_Å": [2.354, 2.368, 2.382]}, "barrier_eV": [2.625, 2.546, 2.47]}, "biaxial_strain_on_(0 0 1)": {"strain_%": [-2.0, -1.0, 0.0, 1.0, 2.0], "stress_GPa": [-6.68, -3.2, 0.0, 2.91, 5.59], "volume_change_per_unit_strain": 0.92, "lowest_form": {"mean_distance_from_Pd_to_its_6_nearest_Si_Å": [2.425, 2.431, 2.437, 2.444, 2.452], "mean_distance_from_an_empty_site_of_Ni_to_its_neighbours_Å": [2.166, 2.185, 2.202, 2.217, 2.232]}, "saddle": {"mean_distance_from_Pd_to_its_6_nearest_Si_Å": [2.414, 2.419, 2.427, 2.436, 2.445], "mean_distance_from_an_empty_site_of_Ni_to_its_neighbours_less_any_that_has_left_its_site_Å": [2.329, 2.351, 2.368, 2.382, 2.394]}, "barrier_eV": [2.521, 2.558, 2.546, 2.496, 2.416]}, "uniaxial_stress_along_[1 0 0]": {"strain_%": [-1.0, 0.0, 1.0], "stress_GPa": [-1.74, 0.0, 1.46], "volume_change_per_unit_strain": 0.32, "lowest_form": {"mean_distance_from_Pd_to_its_6_nearest_Si_Å": [2.436, 2.437, 2.438], "mean_distance_from_an_empty_site_of_Ni_to_its_neighbours_Å": [2.199, 2.202, 2.205]}, "saddle": {"mean_distance_from_Pd_to_its_6_nearest_Si_Å": [2.42, 2.427, 2.433], "mean_distance_from_an_empty_site_of_Ni_to_its_neighbours_less_any_that_has_left_its_site_Å": [2.362, 2.368, 2.37]}, "barrier_eV": [2.503, 2.546, 2.565]}}, "run_times": ["PBEsol relaxation and search for lower states of the perfect supercell, in the DFT code (96 atoms): 40 s on 32 vCPUs (AMD EPYC).", "PBEsol relaxation and search for lower states, in the DFT code (95 atoms): 289 s on 32 vCPUs (AMD EPYC).", "PBEsol relaxations and searches for lower states under strain of the perfect supercell, in the DFT code, 3 runs (96 atoms): 86 to 167 s each on 32 vCPUs (AMD EPYC).", "PBEsol relaxations and searches for lower states under strain, in the DFT code, 3 runs (95 atoms): 386 to 2,128 s each on 32 vCPUs (AMD EPYC, Intel Xeon).", "PBEsol saddle search, in the DFT code (95 atoms): 596 s on 32 vCPUs (Intel Xeon).", "PBEsol saddle search and search for lower states, in the DFT code (95 atoms): 316 s on 32 vCPUs (AMD EPYC).", "PBEsol saddle searches and searches for lower states under strain, in the DFT code, 3 runs (95 atoms): 1,405 to 2,380 s each on 32 vCPUs (AMD EPYC, Intel Xeon).", "r²SCAN relaxation and search for lower states of the perfect supercell, in the DFT code (96 atoms): 93 s on 32 vCPUs (AMD EPYC).", "r²SCAN relaxation and search for lower states, in the DFT code (95 atoms): 1,113 s on 32 vCPUs (AMD EPYC 9755).", "r²SCAN saddle search and search for lower states, in the DFT code (95 atoms): 1,582 s on 32 vCPUs (AMD EPYC 9755).", "RPBE relaxation and search for lower states of the perfect supercell, in the DFT code (96 atoms): 44 s on 32 vCPUs (AMD EPYC).", "RPBE relaxation and search for lower states, in the DFT code (95 atoms): 282 s on 32 vCPUs (Intel Xeon).", "RPBE saddle search and search for lower states, in the DFT code (95 atoms): 819 s on 32 vCPUs (Intel Xeon)."]}